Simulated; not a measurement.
{"formula": "BaScBSe4", "space_group": "P2_1/m", "property": "electronic permittivity and Born charges", "method": {"name": "HSE06 perturbation theory, with the ions held, on the structure from r²SCAN", "program": "dft", "known_error": "In our tests of HSE06 on 19 crystals without moments, the electronic permittivity was typically 2% from the measured one, and at worst 35% too low."}, "notes": ["The indices and the reflectance, at normal incidence, hold well below the gap and above the vibrations, and the polarisability is by Clausius and Mossotti's relation. A single permittivity is a mean over directions, and the single index and the reflectance follow from the mean electronic permittivity. The principal indices are listed lowest first, and the birefringence is their spread.", "Tensors have x along a and y in the plane of a and b, and a Born tensor is that of the atom at its site's listed position, with a row for each direction of the field. An element's sites are numbered in the structure's order.", "The remaining notes are on the crystal's structure and ground state.", "The gap in r²SCAN is typically 20 to 30% too narrow, by our tests."], "caution": "Some of these results are doubtful; see the notes after them.", "values": {"electronic_permittivity": 6.48, "refractive_index": 2.55, "principal_refractive_indices": [2.443, 2.572, 2.618], "birefringence": 0.175, "reflectance_below_the_gap": 0.19, "electronic_polarisability_Å3_per_formula_unit": 26.2, "electronic_permittivity_tensor": [[6.81, 0, -0.2], [0, 6.61, 0], [-0.2, 0, 6.02]], "born_charges_e": [{"site": "Ba", "mean": 3.08, "tensor": [[2.53, 0, -0.14], [0, 2.63, 0], [-0.22, 0, 4.09]]}, {"site": "Sc", "mean": 3.61, "tensor": [[4.52, 0, -0.32], [0, 3.68, 0], [-0.03, 0, 2.64]]}, {"site": "B", "mean": 1.47, "tensor": [[1.86, 0, 0.07], [0, 1.31, 0], [-0.26, 0, 1.24]]}, {"site": "Se1", "mean": -2.18, "tensor": [[-2.61, 0, 0.27], [0, -1.59, 0], [0.36, 0, -2.36]]}, {"site": "Se2", "mean": -2.15, "tensor": [[-2.41, 0, -0.22], [0, -1.91, 0], [-0.21, 0, -2.12]]}, {"site": "Se3", "mean": -1.92, "tensor": [[-1.94, -0.27, 0.18], [-0.28, -2.06, -0.2], [0.18, -0.12, -1.74]]}]}, "structure": {"cell": {"a": 6.288, "b": 6.702, "c": 8.496, "beta": 108.19}, "sites": [["Ba", "2e", 0.2374, 0.25, 0.4339], ["Sc", "2e", 0.2676, 0.25, 0.9458], ["B", "2e", 0.7139, 0.25, 0.8271], ["Se", "2e", 0.9008, 0.25, 0.6615], ["Se", "2e", 0.9251, 0.25, 0.0651], ["Se", "4f", 0.4979, 0.506, 0.2108]], "relaxed_in": "r²SCAN", "starting_structure": "a calculated one from the Alexandria database"}, "ground_state": {"method": "r²SCAN", "program": "dft", "energy_above_hull_meV_per_atom": 85, "magnetic_order": "none"}, "notes_on_the_results": {"notes": ["Where the gap without exact exchange is narrow or closed, as it is here, HSE06's electronic permittivity can be far off.", "The structure's stability wasn't tested in HSE06. In r²SCAN a vibration at Γ is imaginary, at 75i cm⁻¹."]}, "run_times": {"this_property": ["HSE06 single point (14 atoms, 24 k-points): 53 s on 16 vCPUs (Intel Xeon).", "HSE06 DFPT permittivity and Born charges with their ground state (14 atoms, 24 k-points, further k-points of its own for the field's response): 4.3 min on 32 vCPUs (Intel Xeon).", "Together these used 2.5 vCPU-hours."]}}